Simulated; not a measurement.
{"series": "A molecule breaks one of a surface atom's bonds (the etchant: Cl₂; the proton's relay: none; the surface: amorphous SiO₂ with 4.1 F per nm²; the site: 1; the atom's end groups at first: F; the kind of bond: one to the solid; the earlier steps' gas: HF)", "what_changes": "the number of earlier steps on that atom", "about": "These values are gathered from the members' own records, and the series may have further members that aren't given here. A pair of members is compared in the methods that have both. The methods disagree on it if two put it in opposite orders, each by more than any stated margin, and it's otherwise too close to tell if one is within that margin. Signs are counted likewise. A percentage is null where the mean size is within the margin. Agreement between methods doesn't show that they're right.", "quantities": [{"quantity": "the barrier from the lowest earlier minimum on the surface to the saddle, in eV", "methods_and_checks": ["Plane-wave PAW DFT on slabs in the DFT code, with no zero-point terms. A learned potential proposed the structures, r²SCAN+rVV10 converged them, and any other method is a single point on those. Where 17 saddles from the same search were set against experiments, mostly for small molecules on silicon and metals, r²SCAN+rVV10's energy from the gas was off by 0.38 eV on average (70% of their mean size), and too low in 16. Against seven measured activation energies of eliminations from silanes, halodisilanes and germanes in the gas, r²SCAN+rVV10 with zero-point terms was off by 0.18 eV on average (8%), and missed our mark on the changes between like reactions (0.28 eV off, or about 100% of their mean size). On those molecules ωB97M-V (7%) and CCSD(T) (5%) met our marks. The highest step of one atom's removal didn't predict the measured activation energies of eight whole etches of Si and SiO₂, and missed our mark. Three of those, all by halogens or their atoms, had a stage for which no path to a stable product was found, and the other five were off by 0.8 eV on average (about 80%). RPBE has no dispersion term, so can put a state that dispersion binds, as it does a large adsorbed molecule, far too high. The methods' agreement is therefore also counted without it. A value “on a cluster” is a hybrid's on the slab, corrected to the named method on a cluster that is cut from it, and so isn't independent of that hybrid's."], "members": [{"member": "0, (*O)₃SiF, bond to *O (a back bond)", "note": "Its own record lists a doubt.", "r²SCAN+rVV10": 3.35, "HSE06-D3(BJ)": 3.75, "rev-vdW-DF2": 3.25, "RPBE": 3.1, "ωB97M-V": 4.03}, {"member": "1, (*O)₂SiF₂, bond to *O (a back bond)", "note": "Its own record lists a doubt.", "r²SCAN+rVV10": 3.15, "CCSD(T) on a cluster": 3.78, "HSE06-D3(BJ)": 3.6, "rev-vdW-DF2": 3.01, "RPBE": 3.56, "ωB97M-V": 3.61}, {"member": "2, (*O)SiF₃, bond to *O (a back bond)", "note": "Its own record lists a doubt.", "r²SCAN+rVV10": 3.08, "CCSD(T) on a cluster": 3.66, "HSE06-D3(BJ)": 3.4, "rev-vdW-DF2": 2.88, "RPBE": 2.95, "ωB97M-V": 3.68}], "agreement": {"margin": 0.03, "all methods but RPBE and CCSD(T) on a cluster": {"on_each_member's_sign": {"agree": 3, "disagree": 0}, "on_each_pair's_order": {"agree": 2, "disagree": 1}}, "all methods": {"on_each_member's_sign": {"agree": 3, "disagree": 0}, "on_each_pair's_order": {"agree": 1, "disagree": 2}}, "HSE06-D3(BJ) against r²SCAN+rVV10": {"on_each_member's_sign": {"agree": 3, "disagree": 0}, "on_each_pair's_order": {"agree": 3, "disagree": 0}, "mean_difference": 0.39, "mean_absolute_difference_as_percent_of_the_mean_size": 12.2, "mean_absolute_difference_in_changes_between_members_as_percent_of_their_mean_size": 48.1}, "rev-vdW-DF2 against r²SCAN+rVV10": {"on_each_member's_sign": {"agree": 3, "disagree": 0}, "on_each_pair's_order": {"agree": 3, "disagree": 0}, "mean_difference": -0.147, "mean_absolute_difference_as_percent_of_the_mean_size": 4.6, "mean_absolute_difference_in_changes_between_members_as_percent_of_their_mean_size": 37.0}, "ωB97M-V against r²SCAN+rVV10": {"on_each_member's_sign": {"agree": 3, "disagree": 0}, "on_each_pair's_order": {"agree": 2, "disagree": 1}, "mean_difference": 0.58, "mean_absolute_difference_as_percent_of_the_mean_size": 18.2, "mean_absolute_difference_in_changes_between_members_as_percent_of_their_mean_size": 81.5}, "RPBE against r²SCAN+rVV10": {"on_each_member's_sign": {"agree": 3, "disagree": 0}, "on_each_pair's_order": {"agree": 2, "disagree": 1}, "mean_difference": 0.01, "mean_absolute_difference_as_percent_of_the_mean_size": 8.2, "mean_absolute_difference_in_changes_between_members_as_percent_of_their_mean_size": 244.4}, "CCSD(T) on a cluster against r²SCAN+rVV10": {"on_each_member's_sign": {"agree": 2, "disagree": 0}, "on_each_pair's_order": {"agree": 1, "disagree": 0}, "mean_difference": 0.605, "mean_absolute_difference_as_percent_of_the_mean_size": 19.4, "mean_absolute_difference_in_changes_between_members_as_percent_of_their_mean_size": 71.4}}}, {"quantity": "the largest rise on the whole way from the reactants to the products, any desorption included, in eV", "methods_and_checks": ["Plane-wave PAW DFT on slabs in the DFT code, with no zero-point terms. A learned potential proposed the structures, r²SCAN+rVV10 converged them, and any other method is a single point on those. Where 17 saddles from the same search were set against experiments, mostly for small molecules on silicon and metals, r²SCAN+rVV10's energy from the gas was off by 0.38 eV on average (70% of their mean size), and too low in 16. Against seven measured activation energies of eliminations from silanes, halodisilanes and germanes in the gas, r²SCAN+rVV10 with zero-point terms was off by 0.18 eV on average (8%), and missed our mark on the changes between like reactions (0.28 eV off, or about 100% of their mean size). On those molecules ωB97M-V (7%) and CCSD(T) (5%) met our marks. The highest step of one atom's removal didn't predict the measured activation energies of eight whole etches of Si and SiO₂, and missed our mark. Three of those, all by halogens or their atoms, had a stage for which no path to a stable product was found, and the other five were off by 0.8 eV on average (about 80%). RPBE has no dispersion term, so can put a state that dispersion binds, as it does a large adsorbed molecule, far too high. The methods' agreement is therefore also counted without it. A value “on a cluster” is a hybrid's on the slab, corrected to the named method on a cluster that is cut from it, and so isn't independent of that hybrid's."], "members": [{"member": "0, (*O)₃SiF, bond to *O (a back bond)", "note": "Its own record lists a doubt.", "r²SCAN+rVV10": 3.35, "HSE06-D3(BJ)": 3.75, "rev-vdW-DF2": 3.25, "RPBE": 3.48, "ωB97M-V": 4.03}, {"member": "1, (*O)₂SiF₂, bond to *O (a back bond)", "note": "Its own record lists a doubt.", "r²SCAN+rVV10": 3.15, "CCSD(T) on a cluster": 3.78, "HSE06-D3(BJ)": 3.6, "rev-vdW-DF2": 3.01, "RPBE": 3.82, "ωB97M-V": 3.61}, {"member": "2, (*O)SiF₃, bond to *O (a back bond)", "note": "Its own record lists a doubt.", "r²SCAN+rVV10": 3.08, "CCSD(T) on a cluster": 3.66, "HSE06-D3(BJ)": 3.4, "rev-vdW-DF2": 2.88, "RPBE": 3.18, "ωB97M-V": 3.68}], "agreement": {"margin": 0.03, "all methods but RPBE and CCSD(T) on a cluster": {"on_each_member's_sign": {"agree": 3, "disagree": 0}, "on_each_pair's_order": {"agree": 2, "disagree": 1}}, "all methods": {"on_each_member's_sign": {"agree": 3, "disagree": 0}, "on_each_pair's_order": {"agree": 1, "disagree": 2}}, "HSE06-D3(BJ) against r²SCAN+rVV10": {"on_each_member's_sign": {"agree": 3, "disagree": 0}, "on_each_pair's_order": {"agree": 3, "disagree": 0}, "mean_difference": 0.39, "mean_absolute_difference_as_percent_of_the_mean_size": 12.2, "mean_absolute_difference_in_changes_between_members_as_percent_of_their_mean_size": 48.1}, "rev-vdW-DF2 against r²SCAN+rVV10": {"on_each_member's_sign": {"agree": 3, "disagree": 0}, "on_each_pair's_order": {"agree": 3, "disagree": 0}, "mean_difference": -0.147, "mean_absolute_difference_as_percent_of_the_mean_size": 4.6, "mean_absolute_difference_in_changes_between_members_as_percent_of_their_mean_size": 37.0}, "ωB97M-V against r²SCAN+rVV10": {"on_each_member's_sign": {"agree": 3, "disagree": 0}, "on_each_pair's_order": {"agree": 2, "disagree": 1}, "mean_difference": 0.58, "mean_absolute_difference_as_percent_of_the_mean_size": 18.2, "mean_absolute_difference_in_changes_between_members_as_percent_of_their_mean_size": 81.5}, "RPBE against r²SCAN+rVV10": {"on_each_member's_sign": {"agree": 3, "disagree": 0}, "on_each_pair's_order": {"agree": 2, "disagree": 1}, "mean_difference": 0.3, "mean_absolute_difference_as_percent_of_the_mean_size": 9.4, "mean_absolute_difference_in_changes_between_members_as_percent_of_their_mean_size": 211.1}, "CCSD(T) on a cluster against r²SCAN+rVV10": {"on_each_member's_sign": {"agree": 2, "disagree": 0}, "on_each_pair's_order": {"agree": 1, "disagree": 0}, "mean_difference": 0.605, "mean_absolute_difference_as_percent_of_the_mean_size": 19.4, "mean_absolute_difference_in_changes_between_members_as_percent_of_their_mean_size": 71.4}}}, {"quantity": "the saddle's energy from the gas, in eV", "methods_and_checks": ["Plane-wave PAW DFT on slabs in the DFT code, with no zero-point terms. A learned potential proposed the structures, r²SCAN+rVV10 converged them, and any other method is a single point on those. Where 17 saddles from the same search were set against experiments, mostly for small molecules on silicon and metals, r²SCAN+rVV10's energy from the gas was off by 0.38 eV on average (70% of their mean size), and too low in 16. Against seven measured activation energies of eliminations from silanes, halodisilanes and germanes in the gas, r²SCAN+rVV10 with zero-point terms was off by 0.18 eV on average (8%), and missed our mark on the changes between like reactions (0.28 eV off, or about 100% of their mean size). On those molecules ωB97M-V (7%) and CCSD(T) (5%) met our marks. The highest step of one atom's removal didn't predict the measured activation energies of eight whole etches of Si and SiO₂, and missed our mark. Three of those, all by halogens or their atoms, had a stage for which no path to a stable product was found, and the other five were off by 0.8 eV on average (about 80%). RPBE has no dispersion term, so can put a state that dispersion binds, as it does a large adsorbed molecule, far too high. The methods' agreement is therefore also counted without it. A value “on a cluster” is a hybrid's on the slab, corrected to the named method on a cluster that is cut from it, and so isn't independent of that hybrid's."], "members": [{"member": "0, (*O)₃SiF, bond to *O (a back bond)", "note": "Its own record lists a doubt.", "r²SCAN+rVV10": 2.98, "HSE06-D3(BJ)": 3.36, "rev-vdW-DF2": 2.95, "RPBE": 3.48, "ωB97M-V": 3.65}, {"member": "1, (*O)₂SiF₂, bond to *O (a back bond)", "note": "Its own record lists a doubt.", "r²SCAN+rVV10": 2.84, "CCSD(T) on a cluster": 3.49, "HSE06-D3(BJ)": 3.29, "rev-vdW-DF2": 2.76, "RPBE": 3.82, "ωB97M-V": 3.31}, {"member": "2, (*O)SiF₃, bond to *O (a back bond)", "note": "Its own record lists a doubt.", "r²SCAN+rVV10": 2.74, "CCSD(T) on a cluster": 3.35, "HSE06-D3(BJ)": 3.08, "rev-vdW-DF2": 2.62, "RPBE": 3.18, "ωB97M-V": 3.36}], "agreement": {"margin": 0.03, "all methods but RPBE and CCSD(T) on a cluster": {"on_each_member's_sign": {"agree": 3, "disagree": 0}, "on_each_pair's_order": {"agree": 2, "disagree": 1}}, "all methods": {"on_each_member's_sign": {"agree": 3, "disagree": 0}, "on_each_pair's_order": {"agree": 1, "disagree": 2}}, "HSE06-D3(BJ) against r²SCAN+rVV10": {"on_each_member's_sign": {"agree": 3, "disagree": 0}, "on_each_pair's_order": {"agree": 3, "disagree": 0}, "mean_difference": 0.39, "mean_absolute_difference_as_percent_of_the_mean_size": 13.7, "mean_absolute_difference_in_changes_between_members_as_percent_of_their_mean_size": 45.8}, "rev-vdW-DF2 against r²SCAN+rVV10": {"on_each_member's_sign": {"agree": 3, "disagree": 0}, "on_each_pair's_order": {"agree": 3, "disagree": 0}, "mean_difference": -0.0767, "mean_absolute_difference_as_percent_of_the_mean_size": 2.7, "mean_absolute_difference_in_changes_between_members_as_percent_of_their_mean_size": 37.5}, "ωB97M-V against r²SCAN+rVV10": {"on_each_member's_sign": {"agree": 3, "disagree": 0}, "on_each_pair's_order": {"agree": 2, "disagree": 1}, "mean_difference": 0.587, "mean_absolute_difference_as_percent_of_the_mean_size": 20.6, "mean_absolute_difference_in_changes_between_members_as_percent_of_their_mean_size": 83.3}, "RPBE against r²SCAN+rVV10": {"on_each_member's_sign": {"agree": 3, "disagree": 0}, "on_each_pair's_order": {"agree": 2, "disagree": 1}, "mean_difference": 0.64, "mean_absolute_difference_as_percent_of_the_mean_size": 22.4, "mean_absolute_difference_in_changes_between_members_as_percent_of_their_mean_size": 225.0}, "CCSD(T) on a cluster against r²SCAN+rVV10": {"on_each_member's_sign": {"agree": 2, "disagree": 0}, "on_each_pair's_order": {"agree": 1, "disagree": 0}, "mean_difference": 0.63, "mean_absolute_difference_as_percent_of_the_mean_size": 22.6, "mean_absolute_difference_in_changes_between_members_as_percent_of_their_mean_size": 40.0}}}, {"quantity": "the adsorption energy, in eV", "methods_and_checks": ["Plane-wave PAW DFT on slabs in the DFT code, with no zero-point terms. A learned potential proposed the structures, r²SCAN+rVV10 converged them, and any other method is a single point on those. Where 17 saddles from the same search were set against experiments, mostly for small molecules on silicon and metals, r²SCAN+rVV10's energy from the gas was off by 0.38 eV on average (70% of their mean size), and too low in 16. Against seven measured activation energies of eliminations from silanes, halodisilanes and germanes in the gas, r²SCAN+rVV10 with zero-point terms was off by 0.18 eV on average (8%), and missed our mark on the changes between like reactions (0.28 eV off, or about 100% of their mean size). On those molecules ωB97M-V (7%) and CCSD(T) (5%) met our marks. The highest step of one atom's removal didn't predict the measured activation energies of eight whole etches of Si and SiO₂, and missed our mark. Three of those, all by halogens or their atoms, had a stage for which no path to a stable product was found, and the other five were off by 0.8 eV on average (about 80%). RPBE has no dispersion term, so can put a state that dispersion binds, as it does a large adsorbed molecule, far too high. The methods' agreement is therefore also counted without it. A value “on a cluster” is a hybrid's on the slab, corrected to the named method on a cluster that is cut from it, and so isn't independent of that hybrid's."], "members": [{"member": "0, (*O)₃SiF, bond to *O (a back bond)", "note": "Its own record lists a doubt.", "r²SCAN+rVV10": -0.37, "CCSD(T) on a cluster": -0.36, "HSE06-D3(BJ)": -0.39, "rev-vdW-DF2": -0.3, "RPBE": 0.38, "ωB97M-V": -0.38}, {"member": "1, (*O)₂SiF₂, bond to *O (a back bond)", "note": "Its own record lists a doubt.", "r²SCAN+rVV10": -0.32, "CCSD(T) on a cluster": -0.29, "HSE06-D3(BJ)": -0.31, "rev-vdW-DF2": -0.24, "RPBE": 0.25, "ωB97M-V": -0.3}, {"member": "2, (*O)SiF₃, bond to *O (a back bond)", "note": "Its own record lists a doubt.", "r²SCAN+rVV10": -0.34, "CCSD(T) on a cluster": -0.3, "HSE06-D3(BJ)": -0.32, "rev-vdW-DF2": -0.26, "RPBE": 0.23, "ωB97M-V": -0.32}], "agreement": {"margin": 0.03, "all methods but CCSD(T) on a cluster and RPBE": {"on_each_member's_sign": {"agree": 3, "disagree": 0}, "on_each_pair's_order": {"agree": 1, "disagree": 0, "too_close_to_tell": 2}}, "all methods": {"on_each_member's_sign": {"agree": 0, "disagree": 3}, "on_each_pair's_order": {"agree": 0, "disagree": 2, "too_close_to_tell": 1}}, "HSE06-D3(BJ) against r²SCAN+rVV10": {"on_each_member's_sign": {"agree": 3, "disagree": 0}, "on_each_pair's_order": {"agree": 1, "disagree": 0, "too_close_to_tell": 2}, "mean_difference": 0.00333, "mean_absolute_difference_as_percent_of_the_mean_size": 4.9, "mean_absolute_difference_in_changes_between_members_as_percent_of_their_mean_size": 80.0}, "rev-vdW-DF2 against r²SCAN+rVV10": {"on_each_member's_sign": {"agree": 3, "disagree": 0}, "on_each_pair's_order": {"agree": 1, "disagree": 0, "too_close_to_tell": 2}, "mean_difference": 0.0767, "mean_absolute_difference_as_percent_of_the_mean_size": 22.3, "mean_absolute_difference_in_changes_between_members_as_percent_of_their_mean_size": 20.0}, "ωB97M-V against r²SCAN+rVV10": {"on_each_member's_sign": {"agree": 3, "disagree": 0}, "on_each_pair's_order": {"agree": 1, "disagree": 0, "too_close_to_tell": 2}, "mean_difference": 0.01, "mean_absolute_difference_as_percent_of_the_mean_size": 4.9, "mean_absolute_difference_in_changes_between_members_as_percent_of_their_mean_size": 60.0}, "CCSD(T) on a cluster against r²SCAN+rVV10": {"on_each_member's_sign": {"agree": 3, "disagree": 0}, "on_each_pair's_order": {"agree": 1, "disagree": 0, "too_close_to_tell": 2}, "mean_difference": 0.0267, "mean_absolute_difference_as_percent_of_the_mean_size": 7.8, "mean_absolute_difference_in_changes_between_members_as_percent_of_their_mean_size": 60.0}, "RPBE against r²SCAN+rVV10": {"on_each_member's_sign": {"agree": 0, "disagree": 3}, "on_each_pair's_order": {"agree": 0, "disagree": 1, "too_close_to_tell": 2}, "mean_difference": 0.63, "mean_absolute_difference_as_percent_of_the_mean_size": 183.5, "mean_absolute_difference_in_changes_between_members_as_percent_of_their_mean_size": 360.0}}}, {"quantity": "the reaction energy, in eV", "methods_and_checks": ["Plane-wave PAW DFT on slabs in the DFT code, with no zero-point terms. A learned potential proposed the structures, r²SCAN+rVV10 converged them, and any other method is a single point on those. Where 17 saddles from the same search were set against experiments, mostly for small molecules on silicon and metals, r²SCAN+rVV10's energy from the gas was off by 0.38 eV on average (70% of their mean size), and too low in 16. Against seven measured activation energies of eliminations from silanes, halodisilanes and germanes in the gas, r²SCAN+rVV10 with zero-point terms was off by 0.18 eV on average (8%), and missed our mark on the changes between like reactions (0.28 eV off, or about 100% of their mean size). On those molecules ωB97M-V (7%) and CCSD(T) (5%) met our marks. The highest step of one atom's removal didn't predict the measured activation energies of eight whole etches of Si and SiO₂, and missed our mark. Three of those, all by halogens or their atoms, had a stage for which no path to a stable product was found, and the other five were off by 0.8 eV on average (about 80%). RPBE has no dispersion term, so can put a state that dispersion binds, as it does a large adsorbed molecule, far too high. The methods' agreement is therefore also counted without it. A value “on a cluster” is a hybrid's on the slab, corrected to the named method on a cluster that is cut from it, and so isn't independent of that hybrid's."], "members": [{"member": "0, (*O)₃SiF, bond to *O (a back bond)", "note": "Its own record lists a doubt. It's to the lowest product found, which is at another bond or site than the path. The path's own is +0.28 eV in r²SCAN+rVV10.", "r²SCAN+rVV10": 0.1, "CCSD(T) on a cluster": 0.17, "HSE06-D3(BJ)": 0.06, "rev-vdW-DF2": 0.07, "RPBE": 0.31, "ωB97M-V": 0.12}, {"member": "1, (*O)₂SiF₂, bond to *O (a back bond)", "note": "Its own record lists a doubt. It's to the lowest product found, which is at another bond or site than the path. The path's own is +1.22 eV in r²SCAN+rVV10.", "r²SCAN+rVV10": 0.95, "CCSD(T) on a cluster": 1.05, "HSE06-D3(BJ)": 1.06, "rev-vdW-DF2": 0.99, "RPBE": 1.42, "ωB97M-V": 0.98}, {"member": "2, (*O)SiF₃, bond to *O (a back bond)", "note": "Its own record lists a doubt. It's to the lowest product found. The path's own is +1.79 eV in r²SCAN+rVV10.", "r²SCAN+rVV10": 1.42, "CCSD(T) on a cluster": 1.5, "HSE06-D3(BJ)": 1.44, "rev-vdW-DF2": 1.27, "RPBE": 0.94, "ωB97M-V": 1.45}], "agreement": {"margin": 0.03, "all methods but CCSD(T) on a cluster and RPBE": {"on_each_member's_sign": {"agree": 3, "disagree": 0}, "on_each_pair's_order": {"agree": 3, "disagree": 0}}, "all methods": {"on_each_member's_sign": {"agree": 3, "disagree": 0}, "on_each_pair's_order": {"agree": 2, "disagree": 1}}, "HSE06-D3(BJ) against r²SCAN+rVV10": {"on_each_member's_sign": {"agree": 3, "disagree": 0}, "on_each_pair's_order": {"agree": 3, "disagree": 0}, "mean_difference": 0.03, "mean_absolute_difference_as_percent_of_the_mean_size": 6.9, "mean_absolute_difference_in_changes_between_members_as_percent_of_their_mean_size": 11.4}, "rev-vdW-DF2 against r²SCAN+rVV10": {"on_each_member's_sign": {"agree": 3, "disagree": 0}, "on_each_pair's_order": {"agree": 3, "disagree": 0}, "mean_difference": -0.0467, "mean_absolute_difference_as_percent_of_the_mean_size": 8.9, "mean_absolute_difference_in_changes_between_members_as_percent_of_their_mean_size": 14.4}, "ωB97M-V against r²SCAN+rVV10": {"on_each_member's_sign": {"agree": 3, "disagree": 0}, "on_each_pair's_order": {"agree": 3, "disagree": 0}, "mean_difference": 0.0267, "mean_absolute_difference_as_percent_of_the_mean_size": 3.2, "mean_absolute_difference_in_changes_between_members_as_percent_of_their_mean_size": 0.8}, "CCSD(T) on a cluster against r²SCAN+rVV10": {"on_each_member's_sign": {"agree": 3, "disagree": 0}, "on_each_pair's_order": {"agree": 3, "disagree": 0}, "mean_difference": 0.0833, "mean_absolute_difference_as_percent_of_the_mean_size": 10.1, "mean_absolute_difference_in_changes_between_members_as_percent_of_their_mean_size": 2.3}, "RPBE against r²SCAN+rVV10": {"on_each_member's_sign": {"agree": 3, "disagree": 0}, "on_each_pair's_order": {"agree": 2, "disagree": 1}, "mean_difference": 0.0667, "mean_absolute_difference_as_percent_of_the_mean_size": 47.0, "mean_absolute_difference_in_changes_between_members_as_percent_of_their_mean_size": 72.0}}}]}